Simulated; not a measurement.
{"formula": "TiPd", "space_group": "Pmma", "property": "electric field gradients and quadrupole couplings", "method": {"name": "r²SCAN", "program": "dft", "known_error": "In our tests on 74 crystals, none a known magnet or with a U, 83 quadrupole couplings lay typically 10% from the measured ones, but small ones can be far off, and in four salts with nearly degenerate d orbitals Fe's Mössbauer splittings were mostly 1.6 to 3 times too large."}, "notes": ["The gradients are for atoms at rest. Vzz is the tensor's principal value of largest size. A coupling is the size of eQVzz/h, for the isotope's tabulated quadrupole moment Q (Stone, IAEA, INDC(NDS)-0833, 2021).", "The gradients are those of the magnetic state, whose order, uneven filling of the orbitals or slight distortion can give a site a gradient or an asymmetry that the structure's symmetry forbids. Where it makes a site's atoms differ, the largest is given. An NQR line leaves out the hyperfine field of that order, which would split it.", "The remaining notes are on the crystal's structure and ground state.", "A real form can lie above another if it is made at high pressure or temperature. DFT can also misrank two forms, as r²SCAN puts rutile above anatase, and hcp Co above bcc.", "r²SCAN can give a metal moments that are too large, or that the real one lacks, and can choose the wrong order."], "caution": "Some of these results are doubtful; see the notes after them.", "structure": {"cell": {"a": 4.508, "b": 2.837, "c": 4.856}, "sites": [["Ti", "2e", 0.25, 0, 0.1934], ["Pd", "2f", 0.25, 0.5, 0.6822]], "relaxed_in": "r²SCAN", "starting_structure": "a calculated one from the Materials Project"}, "values": {"sites": {"Ti": {"Vzz_1e21_V_per_m2": 1.42, "asymmetry": 0.86, "Vzz_axis": "along b (towards a neighbouring Ti)", "isotope": "49Ti", "quadrupole_coupling_size_MHz": 8.5, "highest_NQR_line_MHz": 1.68}, "Pd": {"Vzz_1e21_V_per_m2": null}}}, "ground_state": {"method": "r²SCAN", "program": "dft", "energy_above_hull_meV_per_atom": 6, "magnetic_order": "antiferromagnetic", "kind_of_order_is_decided_in_this_method": false}, "notes_on_the_results": {"notes": ["In 10²¹ V/m², Vzz comes out as +1.31 (asymmetry 0.99) at Pd. That isn't given as a value, since it's what is left of large parts that cancel, on which our codes have disagreed.", "Where the asymmetry is near 1, Vzz's sign and axis say little.", "The remaining notes are on the crystal's structure and ground state.", "The crystal lies 6 meV per atom above another structure of this formula, one built by analogy in space group P31m.", "The magnetic order is undecided, since the lowest states are too close to rank with confidence."]}, "run_times": {"this_property": ["r²SCAN single point with electric field gradients, 2 runs (8 atoms, spin-polarised): 32 s (1,530 k-points) and 60 s (3,120 k-points) on 16 vCPUs."]}}